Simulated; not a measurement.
{"formula": "FrYSe2", "space_group": "R-3m", "property": "refractive index and optical absorption", "method": {"name": "r²SCAN+rVV10 by independent particles, moved to HSE06's gap, without excitons, local fields, phonons or spin–orbit coupling", "program": "dft", "known_error": "In our tests on 54 crystals with direct gaps over 1.2 eV, it missed the refractive index measured below the gap by 3% on average, while Abbe numbers were about a quarter too high, and absorption near the edge was often only half the measured."}, "notes": ["The onsets share the error of HSE06's gap. In our tests on 150 semiconductors to which it gave 1 to 4 eV, HSE06 missed the measured gap by 0.3 eV on average, and was up to about 1 eV too narrow in ionic ones.", "The remaining notes are on the crystal's structure and ground state.", "Nearly all the compounds of Fr from which the hull is built are copies of like elements' compounds, so a missing competing phase is likelier than usual.", "The gap in r²SCAN+rVV10 is typically 20 to 30% too narrow, by our tests.", "With spin–orbit coupling a gap in r²SCAN+rVV10 is usually too narrow, so it needn't be nearer the real one than the gap without."], "caution": "Some of these results are doubtful; see the notes after them.", "values": {"refractive_index_at_long_wavelengths": 2.31, "electronic_permittivity": 5.34, "refractive_index_at_589_nm": 2.47, "refractive_index_at_589_nm_by_polarisation": {"across c": 2.48, "along c": 2.43}, "birefringence_at_long_wavelengths": 0.04, "birefringence_at_589_nm": 0.049, "abbe_number": 10, "onset_of_direct_absorption_at_1_per_μm_eV": 3.14, "onset_above_band_gap_eV": 0.53, "onset_of_direct_absorption_at_10_per_μm_eV": 3.31, "direct_absorption_at_589_nm_per_μm": 0, "efficiency_of_an_ideal_solar_cell_0.5_μm_thick_by_direct_absorption_percent": 2.8}, "structure": {"cell": {"a": 4.226, "c": 25.429}, "sites": [["Fr", "3a", 0, 0, 0], ["Y", "3b", 0, 0, 0.5], ["Se", "6c", 0, 0, 0.2276]], "relaxed_in": "r²SCAN+rVV10", "starting_structure": "a guess, made by putting other elements into another crystal's structure, with its cell estimated from like compounds, by learned potentials and a fit to DFT's volumes"}, "ground_state": {"method": "r²SCAN+rVV10", "program": "dft", "energy_above_hull_meV_per_atom": 0, "magnetic_order": "none"}, "notes_on_the_results": {"notes": ["Every transition is moved up by 0.41 eV, which makes the least direct gap 3.00 eV, as in HSE06. The band gap in HSE06 is 2.61 eV, and without phonons nothing is absorbed between the two.", "The transition across r²SCAN+rVV10's least direct gap, at Γ, is weak: its Kane energy 2|p|²/m is 0.53 eV, as a mean over polarisations (0.80 across c and 0.00 along c). That is summed over the 2 transitions within about 0.03 eV of the lowest. The first transition at that point whose mean Kane energy is 1 eV or more lies 0.09 eV higher.", "Some polarisation reaches 1 per μm at 3.09 eV, and at 3.20 eV all of them do, a spread of 0.11 eV. By axis, it is first reached at 3.20 eV across c and 3.09 eV along c.", "Up to 10 eV, the mean ε₂, smoothed by 0.1 eV, has peaks of 6.7 at 4.0 eV and 8.8 at 6.8 eV.", "Sunlight (AM1.5G) offers 4.9 mA/cm² above the band gap of 2.61 eV, of which a film 500 nm thick on a mirror, with no reflection at its front, absorbs 1.3 by direct transitions. With only the radiative loss of a perfect absorber with that gap, a film's efficiency would be 2.8%. With so indirect a gap a real film also absorbs with a phonon's help, as silicon does, and could be far more efficient.", "Spin–orbit coupling, which is left out, narrows the least direct gap by 0.16 eV, and may move the onsets by as much."]}, "run_times": {"this_property": ["HSE06 single point with band energies (4 atoms, 100 k-points, bands at 1 k-point): 13 s on 16 vCPUs (Intel Xeon).", "r²SCAN+rVV10 single point with independent-particle optics, 2 runs (4 atoms, 196 k-points): 28 s (1 k-point for the optics, 15 empty bands) and 6.5 min (29 empty bands, k·p interpolation between the k-points) on 4 vCPUs (Intel Xeon).", "Together these used 31 vCPU-minutes."]}}